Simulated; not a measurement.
{"formula": "LaCu2Sb2O4S2", "space_group": "I4/mmm", "property": "electric field gradients and quadrupole couplings", "method": {"name": "r²SCAN+rVV10", "program": "dft", "known_error": "In our tests on 74 crystals, 83 quadrupole couplings of various elements lay typically 10% from the measured ones, and within 25% four times in five, though small ones can be far off."}, "notes": ["The gradients are for atoms at rest. Vzz is the tensor's principal value of largest size. A coupling is the size of eQVzz/h, for the isotope's tabulated quadrupole moment Q (Stone, IAEA, INDC(NDS)-0833, 2021).", "Spin–orbit coupling is left out, which can move the gradients at and beside Sb. In our tests it moved some heavy elements' by next to nothing, and Bi's in Bi₂Se₃ by over half."], "caution": "Some of these results are doubtful; see the notes after them.", "structure": {"cell": {"a": 3.814, "c": 23.829}, "sites": [["La", "2a", 0, 0, 0], ["Cu", "4d", 0, 0.5, 0.25], ["Sb", "4e", 0, 0, 0.3916], ["O", "8g", 0, 0.5, 0.0656], ["S", "4e", 0, 0, 0.1933]], "relaxed_in": "r²SCAN+rVV10", "starting_structure": "a calculated one from the Alexandria database"}, "values": {"sites": {"La": {"Vzz_1e21_V_per_m2": -20.7, "asymmetry": 0.0, "isotope": "139La", "quadrupole_coupling_size_MHz": 103, "highest_NQR_line_MHz": 22.1}, "Cu": {"Vzz_1e21_V_per_m2": 3.3, "asymmetry": 0.0, "Vzz_axis": "along c", "isotope": "63Cu", "quadrupole_coupling_size_MHz": 17.5, "highest_NQR_line_MHz": 8.77}, "Sb": {"Vzz_1e21_V_per_m2": -16.3, "asymmetry": 0.0, "isotope": "121Sb", "quadrupole_coupling_size_MHz": 214, "highest_NQR_line_MHz": 64.1}, "O": {"Vzz_1e21_V_per_m2": 8.72, "asymmetry": 0.94, "isotope": "17O", "quadrupole_coupling_size_MHz": 5.4, "highest_NQR_line_MHz": 1.44}, "S": {"Vzz_1e21_V_per_m2": -4.22, "asymmetry": 0.0, "isotope": "33S", "quadrupole_coupling_size_MHz": 7.08, "highest_NQR_line_MHz": 3.54}}}, "ground_state": {"method": "r²SCAN+rVV10", "program": "dft", "energy_above_hull_meV_per_atom": 68, "magnetic_order": "none"}, "notes_on_the_results": {"notes": ["By Löwdin's projections, Cu's d orbitals hold 9.70 electrons, and dxy + dx²−y² − (dxz + dyz)/2 − dz² is +0.07, with z along the axis of Vzz. These counts move charge from anions to cations, so they compare only between sites with like neighbours, and to about 0.03 electron. A positive imbalance makes Vzz more positive, but uneven p orbitals, which aren't counted, often outweigh it.", "At La, Sb, O and S, a coarser mesh of k-points may change the gradient by up to a quarter, or by 0.04 × 10²¹ V/m² where it is small.", "Where the asymmetry is near 1, Vzz's sign and axis say little."]}, "run_times": {"this_property": ["r²SCAN+rVV10 single point with electric field gradients, 2 runs (11 atoms): 13 s (675 k-points) and 17 s (1,152 k-points) on 16 vCPUs (Intel Xeon).", "r²SCAN+rVV10 single point (11 atoms, 675 k-points): 14 s on 16 vCPUs (Intel Xeon).", "Together these used 12 vCPU-minutes."]}}